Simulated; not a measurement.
{"formula": "SrCa3Se4", "space_group": "Cmmm", "property": "band gap under pressure", "method": {"name": "r²SCAN+rVV10, from cells of slightly less and more volume with the shape and atoms relaxed, at 0 K", "program": "dft", "known_error": "In our tests of r²SCAN on nine mostly stiff crystals without moments, the gap's dE/d ln V was on average 1.0 eV from the measured one and its dE/dP 7 meV per GPa, though a soft crystal's error per GPa can be many times that."}, "notes": ["The remaining notes are on the crystal's structure and ground state.", "The gap in r²SCAN+rVV10 is typically 20 to 30% too narrow, by our tests."], "values": {"gap_slope_with_pressure_meV_per_GPa": -45.4, "gap_slope_with_log_volume_eV": 2.35, "least_direct_gap_slope_with_log_volume_eV": 2.35, "hydrostatic_bulk_modulus_GPa": 51.8}, "structure": {"cell": {"a": 8.481, "b": 11.99, "c": 4.239}, "sites": [["Sr", "2a", 0, 0, 0], ["Ca", "2b", 0.5, 0, 0], ["Ca", "4f", 0.25, 0.25, 0.5], ["Se", "4h", 0.2589, 0, 0.5], ["Se", "4i", 0, 0.2544, 0]], "relaxed_in": "r²SCAN+rVV10", "starting_structure": "a calculated one from the Alexandria database"}, "ground_state": {"method": "r²SCAN+rVV10", "program": "dft", "energy_above_hull_meV_per_atom": 12, "band_gap_eV": 2.47, "magnetic_order": "none"}, "notes_on_the_results": {"notes": ["With 2% less and more volume (steps of 0.02 in ln V), and the shape and atoms relaxed, the pressure changes by +1.08 and −0.99 GPa, which is a bulk modulus of 51.8 GPa. Each 1% of volume changes a by 0.33%, b by 0.34% and c by 0.33%.", "The r²SCAN+rVV10 gap changes by −49 meV when squeezed and by +46 meV when stretched, so dE/d ln V is 2.35 eV and dE/dP is −45.4 meV per GPa.", "The gap stays direct, so the least direct gap has nearly the same slope."]}, "run_times": {"this_property": ["r²SCAN+rVV10 relaxation in a fixed cell, 6 runs (8 atoms, 225 k-points): from 9 s (1 step) to 12 s (3 steps) on 16 vCPUs (AMD EPYC), summing to 62 s.", "r²SCAN+rVV10 single point with band energies, 3 runs (8 atoms, 54 k-points, bands at 38 k-points): 14 to 15 s each on 4 vCPUs (AMD EPYC), summing to 44 s.", "Together these used 19 vCPU-minutes."]}}